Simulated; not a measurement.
{"formula": "Ti2Co2Sn", "space_group": "R-3m", "property": "magnetic ordering temperature, exchange couplings and magnons", "method": {"name": "r²SCAN linear response, with a classical Monte Carlo", "program": "The DFT code and UppASD 6.0.2"}, "notes": ["The spins are turned slightly, with all the electrons free to relax, and the energy is mapped on E = −Σ J e·e over pairs of unit vectors, so a positive J favours parallel spins.", "The Curie–Weiss temperature is much rougher than an ordering temperature, and can have the wrong sign where couplings compete.", "A coupling's neighbours are the number of such pairs that an atom of its first site has, on average.", "The values leave out spin–orbit coupling.", "The remaining notes are on the crystal's structure and ground state.", "r²SCAN puts the magnetic metals Cr, Fe and Co too low in energy beside many of their compounds, so one that has been made can seem unstable, most of all where that element is among its competing phases.", "r²SCAN can give a metal moments that are too large, or that the real one lacks, and can choose the wrong order."], "caution": "Some of these results are doubtful; see the notes after them.", "structure": {"cell": {"a": 4.293, "c": 13.65}, "sites": [["Ti", "6c", 0, 0, 0.2127], ["Co", "6c", 0, 0, 0.4072], ["Sn", "3a", 0, 0, 0]], "relaxed_in": "r²SCAN", "starting_structure": "a calculated one from the Alexandria database"}, "values": {"curie_temperature_K": 439, "mean_field_temperature_K": 588, "curie_weiss_temperature_K": 588, "model_keeps_the_order": true, "magnon_bandwidth_meV": 469, "mean_spins_by_hirshfeld_partitioning_μB": {"Co": 1.28}, "chief_couplings": [{"pair": "Co–Co", "distance_Å": 2.53, "neighbours": 1, "J_meV": 2.8}, {"pair": "Co–Co", "distance_Å": 3.19, "neighbours": 3, "J_meV": 34.0}, {"pair": "Co–Co", "distance_Å": 4.29, "neighbours": 6, "J_meV": 1.1}, {"pair": "Co–Co", "distance_Å": 4.99, "neighbours": 6, "J_meV": 4.4}, {"pair": "Co–Co", "distance_Å": 5.35, "neighbours": 3, "J_meV": 3.9}, {"pair": "Co–Co", "distance_Å": 6.73, "neighbours": 6, "J_meV": 1.1}]}, "ground_state": {"method": "r²SCAN", "program": "dft", "energy_above_hull_meV_per_atom": 91, "magnetic_order": "ferrimagnetic"}, "notes_on_the_results": {"notes": ["In this calculation it is a metal. The moment on Ti (0.69 μB) counts as induced, and not as a spin. Induced moments are by Hirshfeld's partitioning. The spins of Co are given the atoms' own moments, by Hirshfeld's partitioning, since the DFT code's figure for the moment that turns with each is much smaller, or of the other sign. The magnons depend on that choice, and are rough.", "All of one atom's couplings add up to: Co +152 meV. The model fades them out between 12 and 24 Å, and each sum is of the faded ones, though the chief couplings are given whole.", "In the model this order is stable against every small turn, so no spiral, canting or other order lies lower.", "The magnons are from linear spin-wave theory without anisotropy, and the stiffness D of ħω = Dq² is 1210 meV Å², the geometric mean of three principal values that run from 640 to 1700. That is an exchange stiffness A of 7.6 pJ/m. The stiffness is for the crystal's own net moment, which is 0.45 times the sum of the model's spins. With the two so far apart, neither stiffness is given as a value. The higher magnons would be broadened by the electrons' spin flips.", "The response is on a k-mesh of 1,600 points, with a smearing of 0.1 eV.", "A metal's distant couplings converge slowly. In our test on 142 metals of up to 16 atoms, by the force theorem, a k-mesh 1.5 times as fine, with the couplings faded out by 36 Å, changed the mean-field temperature by a median 1%. It changed those stiffnesses and magnon speeds that we would give as values by a median 3%, and one in ten by over 14%, and it reversed the order's stability against small turns in 9 of the metals."]}, "run_times": {"this_property": ["r²SCAN single point (5 atoms, 200 k-points, spin-polarised, light settings): 6 s on 4 vCPUs (AMD EPYC).", "r²SCAN single point with exchange couplings (5 atoms, 1,600 k-points, spin-polarised): 30 min on 4 vCPUs (Intel Xeon).", "UppASD, classical Heisenberg Monte Carlo temperature scan with the model's ground state and spin waves (2 spins and 1,601 couplings per cell, supercells of some thousands of spins): 5.8 min on 4 vCPUs (Intel Xeon).", "Together these used 2.4 vCPU-hours."]}}